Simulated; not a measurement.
{"material": "amorphous Ta₉₂Nb₈ oxide", "nominal_atomic_percent": {"Nb": 2.29, "O": 71.43, "Ta": 26.29}, "how_its_cells_were_made": "The learned potential PET-MAD-S 1.6 cooled 6 melts of about 98 atoms (starting temperature 4200 to 4500 K) at 93 to 98 K/ps, with its pressure corrected to DFT's, to 45% of their starting temperature, and then to 300 K in a few ps. VASP, in r²SCAN+rVV10 without spin, then relaxed each glass's atoms and volume at 0 K. Springs kept the hot anions from pairing. So fast a quench leaves more disorder than a real glass has, and the composition may really crystallise or unmix.", "cells": 6, "density": {"method": "The volume that VASP's r²SCAN+rVV10 gave after the learned potential's quench.", "known_error": "It was 4% from the measured density (root mean square) in 45 oxide glasses and dense films.", "g_per_cm3": 7.08}, "thermal_conductivity": {"method": "Calculated by the harmonic theory of Allen and Feldman, in r²SCAN+rVV10 without spin, by our plane-wave PAW DFT code. That relaxed each cell's atoms again at its volume, to 0.003 eV/Å, and found its force constants by perturbation theory, at 500 eV and Γ. They were interpolated to 4×4×4 wavevectors, with the long-ranged forces of the Born charges. A mode's diffusivity sums its couplings to the others by the heat flux, and we gave that sum's delta function a Gaussian's standard deviation of 1.1 to 1.2 meV, which is four spacings of the lower half of the modes. The modes have Bose–Einstein statistics, and the structure is frozen at every temperature. Anharmonicity, the long free paths of sound waves, any electrons' heat and a film's interfaces are left out.", "known_error": "It usually reads low, and it failed its check on films. For about 55 bulk oxide glasses at room temperature, it gave a median 0.8 of the measured value, and 0.65 to 1.1 for eight in ten. About a quarter of those were measured as diffusivities, which we multiplied by our own heat capacities. For 19 oxide and nitride films the median was 0.8 too, but that range was 0.5 to 1.6, and it predicted the changes between one laboratory's films no better than assuming none. In–Zn and In–Ga–Zn oxides read 0.45 to 0.75, and no oxide of Hf or Zr could be checked. Other temperatures are nearly unchecked, and the cold values can be much lower still, as Si₃N₄'s was at 100 K.", "numerical_tests": "In tests on three to fourteen oxide cells each, other k-points, a higher cutoff or HSE06 moved the value at 300 K by under 2%. Twice the atoms moved Al₂O₃'s by 2%, and SiO₂'s by −1 ± 8%. VASP's force constants, with our own sum, agreed within 3% in two cells.", "cautions": ["Some of these results are doubtful; see the notes after them."], "at_300_k_w_per_m_k": 0.651, "its_standard_error_over_the_cells": 0.006, "by_cell_at_300_k_w_per_m_k": {"1": 0.664, "2": 0.639, "3": 0.661, "4": 0.664, "5": 0.651, "6": 0.626}, "thermal_diffusivity_at_300_k_mm2_per_s": 0.306, "by_temperature_w_per_m_k": {"100 K": 0.353, "150 K": 0.468, "200 K": 0.548, "250 K": 0.607, "300 K": 0.651, "400 K": 0.709, "500 K": 0.744, "600 K": 0.765}, "notes_on_the_results": {"cautions": ["In cell 2, some interpolated modes away from Γ are imaginary, and are left out."]}}, "minimum_thermal_conductivity": {"method": "Cahill and Pohl's formula, for comparison, with the speeds of sound from Voigt's averages of VASP's r²SCAN+rVV10 elastic constants. For those a learned potential proposed how the ions follow a strain.", "known_error": "For about 75 oxides and nitrides, the value at 300 K was a median 1.0 times the measured one, and 0.7 to 1.6 for eight in ten. Such cells' Young's moduli average about a fifth under the measured ones, so the speeds are probably a tenth low.", "longitudinal_and_transverse_speeds_km_per_s": [4.0, 2.17], "at_300_k_w_per_m_k": 0.73, "at_high_temperature_w_per_m_k": 0.78}, "thermodynamics": {"method": "Our harmonic sums over the same r²SCAN+rVV10 modes of our DFT code, at constant volume.", "known_error": "They weren't checked against measurements. They leave out anharmonicity, expansion, the glass transition and the configurational entropy.", "heat_capacity_j_per_g_k": {"100 K": 0.131, "150 K": 0.191, "200 K": 0.238, "250 K": 0.273, "300 K": 0.3, "400 K": 0.336, "500 K": 0.358, "600 K": 0.371}, "vibrational_entropy_at_300_k_j_per_k_and_mole_of_atoms": 20.3, "zero_point_energy_mev_per_atom": 71.8}, "vibrations": {"method": "Our sums over the same harmonic r²SCAN+rVV10 modes and Allen–Feldman diffusivities of our DFT code, with the cells pooled. A participation ratio is 1 where all atoms share a mode's energy equally.", "known_error": "They weren't checked against measurements. In four cells of various glasses, VASP's wavenumbers agreed within about 5 cm⁻¹ (root mean square). So small a cell describes the lowest band poorly, and overstates a localised mode's participation ratio.", "columns": ["per cent of the modes", "their mean diffusivity in mm²/s", "per cent of the conductivity at 300 K", "their mean participation ratio at Γ", "per cent of the infrared intensity at Γ, by the Born charges of every cell"], "by_wavenumber_per_cm": {"0 to 100": [11.1, 0.533, 25.9, 0.26, 0.7], "100 to 200": [17.7, 0.331, 24.9, 0.36, 4.4], "200 to 300": [16.6, 0.298, 19.4, 0.39, 12.4], "300 to 400": [13.3, 0.26, 12.2, 0.34, 12.1], "400 to 500": [11.7, 0.174, 6.3, 0.25, 10.1], "500 to 600": [7.5, 0.168, 3.2, 0.17, 17.5], "600 to 700": [9.0, 0.214, 4.0, 0.2, 27.1], "700 to 800": [3.9, 0.164, 1.1, 0.17, 9.7], "800 to 900": [4.2, 0.358, 1.9, 0.21, 3.3], "900 to 1000": [4.4, 0.241, 1.1, 0.17, 2.4], "1000 to 1100": [0.7, 0.067, 0.0, 0.09, 0.2]}}, "dielectric_response": {"method": "Perturbation theory in r²SCAN+rVV10 by our DFT code, on a shifted 2×2×2 mesh, with the ions' part from the harmonic modes at Γ. One soft mode can dominate that part in a cell, so these are medians over every cell.", "known_error": "These weren't themselves checked against measurements. In 356 oxide cells both constants were a median 2% above those of a method in VASP, whose static constant erred by about 25% against measured oxides. That one was 1.6 to 1.8 times too high for five of nine films with much La or Zr, and only 0.4 to 0.6 of the four highest measured constants, those of Nb₂O₅, SrTa₂O₆, LaLuO₃ and a bismuth borate.", "electronic_dielectric_constant": 4.24, "static_dielectric_constant": 19.9, "mean_born_charges_e": {"Nb": 5.97, "O": -2.49, "Ta": 6.22}}, "run_times": ["r²SCAN+rVV10 relaxation, perturbation theory with a field and Allen–Feldman sums in our DFT code, 6 runs (98 atoms): 539 to 643 s each on 16 vCPUs (AMD EPYC)."]}